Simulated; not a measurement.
{"material": "amorphous La₀.₅Y₀.₅O₁.₀₉N₀.₂₇ on 4H-SiC", "family": "amorphous insulators on GaN and silicon carbide", "design": {"channel": "4H-SiC", "host": "La", "guest": "Y", "share": 0.5, "nitrogen": 0.2}, "what": "one periodic stack of amorphous La₀.₅Y₀.₅O₁.₀₉N₀.₂₇ and 4H-SiC(0001), with two interfaces", "formula": "La19Y19C120H24N12O51Si120", "method": "Quenched from the melt with the learned potential PET-MAD, and partly relaxed in r²SCAN with the channel's inner planes held. The barriers use this stack's line-up, HSE06 edges for the channel, and dielectric-dependent PBE0 edges for the vibrating glass. The channel is two mirrored halves, whose backs are capped with hydrogen and face each other across a gap.", "check_against_measurements": {"summary": "Barriers for holes were compared with 18 photoemission values from three groups, mostly of simple oxides on GaN. A change of insulator within one group's values was 0.63 eV off, against 1.03 eV for predicting no change, but among the metal oxides alone it was hardly better than predicting no change. Barriers for electrons failed the same check (1.6 eV off, no better than no change), and oxynitrides, the interface's own dipole and the other properties are unchecked.", "properties": {"barrier for holes": {"bar": "missed, with an error in a change of 0.63 eV, where 0.5 was allowed and predicting no change gives 1.03", "least_change_taken_as_resolved": "0.65 eV"}}, "failed": {"barrier for electrons": "an error in a change of 1.63 eV, against a bar of 0.50 and 1.60 for predicting no change"}}, "known_limit": "Against 12 measured cases on GaN and SiC, ten of this method's conduction edges were within about 0.8 eV, as often high as low. MgO's was about 3 eV too low, and that of an oxide of Al and Ti 1.5 eV too high. So a change in the barrier for electrons between insulators was no better than predicting none.", "caveats": ["By our own rule, a cell is partly crystallised if its cations' strongest Bragg peak is over half a perfect crystal's. Glassy ones have 0.15 to 0.4 of it, and some lie between.", "The hybrid's gaps of these glasses can miss those of real films by about 2 eV either way. Silica's is 9.9 eV against a measured 8.9 (Afanas'ev and Stesmans, 2000), and MgO's barriers on GaN are 2.3 eV for holes and 0.1 for electrons, against a measured 1.2 and 2.8 (Supardan and colleagues, 2019)."], "quench_ps": 13.8, "partly_crystallised": false, "strongest_bragg_peak_of_the_cations": 0.35, "barriers_ev": {"electrons": -0.105, "holes": 0.527}, "r2scan_gap_at_one_k_point_ev": 1.842, "largest_force_left_ev_angstrom": 0.19, "structure_from_learned_potential": {"lattice_angstrom": [[9.228, 5.328, 0.0], [-9.228, 5.328, 0.0], [0.0, 0.0, 47.675]], "sites_fractional": [["Si", 0.0004, 0.5011, 0.5673], ["Si", 0.1701, 0.8343, 0.5751], ["Si", 0.0035, 0.0047, 0.5756], ["Si", 0.1732, 0.3409, 0.5742], ["Si", 0.3371, 0.6685, 0.5756], ["Si", 0.3339, 0.169, 0.5761], ["Si", 0.5029, 0.5011, 0.5744], ["Si", 0.668, 0.8305, 0.5756], ["Si", 0.5016, 0.0002, 0.5764], ["Si", 0.664, 0.332, 0.5789], ["Si", 0.8425, 0.6753, 0.5729], ["Si", 0.8345, 0.1668, 0.5757], ["C", 0.1694, 0.6674, 0.5615], ["C", 0.3358, 0.0011, 0.5625], ["C", 0.168, 0.1709, 0.562], ["C", 0.3377, 0.5045, 0.5612], ["C", 0.5019, 0.8343, 0.5622], ["C", 0.5012, 0.3336, 0.5621], ["C", 0.6705, 0.6673, 0.5612], ["C", 0.8347, 0.0005, 0.5623], ["C", 0.6683, 0.1681, 0.5632], ["C", 0.8328, 0.5005, 0.562], ["C", 0.008, 0.8411, 0.561], ["C", 0.0011, 0.3337, 0.5617], ["Si", 0.1678, 0.6675, 0.5213], ["Si", 0.334, 0.0007, 0.5226], ["Si", 0.1672, 0.1673, 0.5223], ["Si", 0.3347, 0.5008, 0.5219], ["Si", 0.5006, 0.8337, 0.5225], ["Si", 0.5001, 0.3328, 0.5226], ["Si", 0.6669, 0.6669, 0.5219], ["Si", 0.8331, 0.9997, 0.5225], ["Si", 0.666, 0.1665, 0.523], ["Si", 0.8318, 0.4993, 0.5216], ["Si", 0.0018, 0.8358, 0.5218], ["Si", 0.9998, 0.3324, 0.5213], ["C", 0.1667, 0.5, 0.5089], ["C", 0.3333, 0.8333, 0.5089], ["C", 0.1667, 1.0, 0.5089], ["C", 0.3333, 0.3333, 0.5089], ["C", 0.5, 0.6667, 0.5089], ["C", 0.5, 0.1667, 0.5089], ["C", 0.6667, 0.5, 0.5089], ["C", 0.8333, 0.8333, 0.5089], ["C", 0.6667, 1.0, 0.5089], ["C", 0.8333, 0.3333, 0.5089], ["C", 0.0, 0.6667, 0.5089], ["C", 0.0, 0.1667, 0.5089], ["Si", 0.1667, 0.5, 0.4692], ["Si", 0.3333, 0.8333, 0.4692], ["Si", 0.1667, 1.0, 0.4692], ["Si", 0.3333, 0.3333, 0.4692], ["Si", 0.5, 0.6667, 0.4692], ["Si", 0.5, 0.1667, 0.4692], ["Si", 0.6667, 0.5, 0.4692], ["Si", 0.8333, 0.8333, 0.4692], ["Si", 0.6667, 1.0, 0.4692], ["Si", 0.8333, 0.3333, 0.4692], ["Si", 0.0, 0.6667, 0.4692], ["Si", 0.0, 0.1667, 0.4692], ["C", 0.1667, 0.6667, 0.456], ["C", 0.3333, 0.0, 0.456], ["C", 0.1667, 0.1667, 0.456], ["C", 0.3333, 0.5, 0.456], ["C", 0.5, 0.8333, 0.456], ["C", 0.5, 0.3333, 0.456], ["C", 0.6667, 0.6667, 0.456], ["C", 0.8333, 0.0, 0.456], ["C", 0.6667, 0.1667, 0.456], ["C", 0.8333, 0.5, 0.456], ["C", 0.0, 0.8333, 0.456], ["C", 0.0, 0.3333, 0.456], ["Si", 0.1667, 0.6667, 0.4164], ["Si", 0.3333, 0.0, 0.4164], ["Si", 0.1667, 0.1667, 0.4164], ["Si", 0.3333, 0.5, 0.4164], ["Si", 0.5, 0.8333, 0.4164], ["Si", 0.5, 0.3333, 0.4164], ["Si", 0.6667, 0.6667, 0.4164], ["Si", 0.8333, 0.0, 0.4164], ["Si", 0.6667, 0.1667, 0.4164], ["Si", 0.8333, 0.5, 0.4164], ["Si", 0.0, 0.8333, 0.4164], ["Si", 0.0, 0.3333, 0.4164], ["C", 1.0, 0.5, 0.4033], ["C", 0.1667, 0.8333, 0.4033], ["C", 0.0, 0.0, 0.4033], ["C", 0.1667, 0.3333, 0.4033], ["C", 0.3333, 0.6667, 0.4033], ["C", 0.3333, 0.1667, 0.4033], ["C", 0.5, 0.5, 0.4033], ["C", 0.6667, 0.8333, 0.4033], ["C", 0.5, 1.0, 0.4033], ["C", 0.6667, 0.3333, 0.4033], ["C", 0.8333, 0.6667, 0.4033], ["C", 0.8333, 0.1667, 0.4033], ["Si", 1.0, 0.5, 0.3636], ["Si", 0.1667, 0.8333, 0.3636], ["Si", 0.0, 0.0, 0.3636], ["Si", 0.1667, 0.3333, 0.3636], ["Si", 0.3333, 0.6667, 0.3636], ["Si", 0.3333, 0.1667, 0.3636], ["Si", 0.5, 0.5, 0.3636], ["Si", 0.6667, 0.8333, 0.3636], ["Si", 0.5, 1.0, 0.3636], ["Si", 0.6667, 0.3333, 0.3636], ["Si", 0.8333, 0.6667, 0.3636], ["Si", 0.8333, 0.1667, 0.3636], ["C", 0.1667, 0.6667, 0.3503], ["C", 0.3333, 0.0, 0.3503], ["C", 0.1667, 0.1667, 0.3503], ["C", 0.3333, 0.5, 0.3503], ["C", 0.5, 0.8333, 0.3503], ["C", 0.5, 0.3333, 0.3503], ["C", 0.6667, 0.6667, 0.3503], ["C", 0.8333, 0.0, 0.3503], ["C", 0.6667, 0.1667, 0.3503], ["C", 0.8333, 0.5, 0.3503], ["C", 0.0, 0.8333, 0.3503], ["C", 0.0, 0.3333, 0.3503], ["H", 0.1667, 0.6667, 0.3279], ["H", 0.3333, 0.0, 0.3279], ["H", 0.1667, 0.1667, 0.3279], ["H", 0.3333, 0.5, 0.3279], ["H", 0.5, 0.8333, 0.3279], ["H", 0.5, 0.3333, 0.3279], ["H", 0.6667, 0.6667, 0.3279], ["H", 0.8333, 0.0, 0.3279], ["H", 0.6667, 0.1667, 0.3279], ["H", 0.8333, 0.5, 0.3279], ["H", 0.0, 0.8333, 0.3279], ["H", 0.0, 0.3333, 0.3279], ["Si", 0.9953, 0.5121, 0.9972], ["Si", 0.1676, 0.8378, 0.9995], ["Si", 0.9949, 0.0006, 0.998], ["Si", 0.1749, 0.3327, 0.9987], ["Si", 0.3351, 0.6663, 0.9982], ["Si", 0.3408, 0.1714, 0.9992], ["Si", 0.5201, 0.4992, 0.0039], ["Si", 0.6691, 0.8312, 0.997], ["Si", 0.496, 0.9972, 0.998], ["Si", 0.6651, 0.3571, 0.0036], ["Si", 0.8067, 0.6432, 0.0044], ["Si", 0.8305, 0.1755, 0.9958], ["C", 0.1687, 0.67, 0.0118], ["C", 0.3331, 0.0011, 0.0128], ["C", 0.1659, 0.1628, 0.0119], ["C", 0.3418, 0.5006, 0.0112], ["C", 0.5021, 0.8341, 0.0113], ["C", 0.4938, 0.3289, 0.0176], ["C", 0.6646, 0.6746, 0.0169], ["C", 0.8311, 0.0055, 0.0108], ["C", 0.663, 0.1748, 0.0102], ["C", 0.8376, 0.5002, 0.0171], ["C", 0.9893, 0.8264, 0.0105], ["C", 0.0045, 0.3403, 0.0095], ["Si", 0.1672, 0.6672, 0.052], ["Si", 0.3337, 0.0001, 0.0524], ["Si", 0.1661, 0.1659, 0.0522], ["Si", 0.335, 0.5002, 0.0523], ["Si", 0.5005, 0.8335, 0.0518], ["Si", 0.4985, 0.332, 0.0552], ["Si", 0.6663, 0.6688, 0.0548], ["Si", 0.8329, 0.0014, 0.0515], ["Si", 0.6659, 0.1681, 0.0518], ["Si", 0.8347, 0.4998, 0.0549], ["Si", 0.9978, 0.8321, 0.0522], ["Si", 0.0007, 0.3345, 0.0511], ["C", 0.1667, 0.5, 0.0659], ["C", 0.3333, 0.8333, 0.0659], ["C", 0.1667, 1.0, 0.0659], ["C", 0.3333, 0.3333, 0.0659], ["C", 0.5, 0.6667, 0.0659], ["C", 0.5, 0.1667, 0.0659], ["C", 0.6667, 0.5, 0.0659], ["C", 0.8333, 0.8333, 0.0659], ["C", 0.6667, 1.0, 0.0659], ["C", 0.8333, 0.3333, 0.0659], ["C", 0.0, 0.6667, 0.0659], ["C", 0.0, 0.1667, 0.0659], ["Si", 0.1667, 0.5, 0.1056], ["Si", 0.3333, 0.8333, 0.1056], ["Si", 0.1667, 1.0, 0.1056], ["Si", 0.3333, 0.3333, 0.1056], ["Si", 0.5, 0.6667, 0.1056], ["Si", 0.5, 0.1667, 0.1056], ["Si", 0.6667, 0.5, 0.1056], ["Si", 0.8333, 0.8333, 0.1056], ["Si", 0.6667, 1.0, 0.1056], ["Si", 0.8333, 0.3333, 0.1056], ["Si", 0.0, 0.6667, 0.1056], ["Si", 0.0, 0.1667, 0.1056], ["C", 0.1667, 0.6667, 0.1189], ["C", 0.3333, 0.0, 0.1189], ["C", 0.1667, 0.1667, 0.1189], ["C", 0.3333, 0.5, 0.1189], ["C", 0.5, 0.8333, 0.1189], ["C", 0.5, 0.3333, 0.1189], ["C", 0.6667, 0.6667, 0.1189], ["C", 0.8333, 0.0, 0.1189], ["C", 0.6667, 0.1667, 0.1189], ["C", 0.8333, 0.5, 0.1189], ["C", 0.0, 0.8333, 0.1189], ["C", 0.0, 0.3333, 0.1189], ["Si", 0.1667, 0.6667, 0.1584], ["Si", 0.3333, 0.0, 0.1584], ["Si", 0.1667, 0.1667, 0.1584], ["Si", 0.3333, 0.5, 0.1584], ["Si", 0.5, 0.8333, 0.1584], ["Si", 0.5, 0.3333, 0.1584], ["Si", 0.6667, 0.6667, 0.1584], ["Si", 0.8333, 0.0, 0.1584], ["Si", 0.6667, 0.1667, 0.1584], ["Si", 0.8333, 0.5, 0.1584], ["Si", 0.0, 0.8333, 0.1584], ["Si", 0.0, 0.3333, 0.1584], ["C", 1.0, 0.5, 0.1715], ["C", 0.1667, 0.8333, 0.1715], ["C", 0.0, 0.0, 0.1715], ["C", 0.1667, 0.3333, 0.1715], ["C", 0.3333, 0.6667, 0.1715], ["C", 0.3333, 0.1667, 0.1715], ["C", 0.5, 0.5, 0.1715], ["C", 0.6667, 0.8333, 0.1715], ["C", 0.5, 1.0, 0.1715], ["C", 0.6667, 0.3333, 0.1715], ["C", 0.8333, 0.6667, 0.1715], ["C", 0.8333, 0.1667, 0.1715], ["Si", 1.0, 0.5, 0.2113], ["Si", 0.1667, 0.8333, 0.2113], ["Si", 0.0, 0.0, 0.2113], ["Si", 0.1667, 0.3333, 0.2113], ["Si", 0.3333, 0.6667, 0.2113], ["Si", 0.3333, 0.1667, 0.2113], ["Si", 0.5, 0.5, 0.2113], ["Si", 0.6667, 0.8333, 0.2113], ["Si", 0.5, 1.0, 0.2113], ["Si", 0.6667, 0.3333, 0.2113], ["Si", 0.8333, 0.6667, 0.2113], ["Si", 0.8333, 0.1667, 0.2113], ["C", 0.1667, 0.6667, 0.2245], ["C", 0.3333, 0.0, 0.2245], ["C", 0.1667, 0.1667, 0.2245], ["C", 0.3333, 0.5, 0.2245], ["C", 0.5, 0.8333, 0.2245], ["C", 0.5, 0.3333, 0.2245], ["C", 0.6667, 0.6667, 0.2245], ["C", 0.8333, 0.0, 0.2245], ["C", 0.6667, 0.1667, 0.2245], ["C", 0.8333, 0.5, 0.2245], ["C", 0.0, 0.8333, 0.2245], ["C", 0.0, 0.3333, 0.2245], ["H", 0.1667, 0.6667, 0.2469], ["H", 0.3333, 0.0, 0.2469], ["H", 0.1667, 0.1667, 0.2469], ["H", 0.3333, 0.5, 0.2469], ["H", 0.5, 0.8333, 0.2469], ["H", 0.5, 0.3333, 0.2469], ["H", 0.6667, 0.6667, 0.2469], ["H", 0.8333, 0.0, 0.2469], ["H", 0.6667, 0.1667, 0.2469], ["H", 0.8333, 0.5, 0.2469], ["H", 0.0, 0.8333, 0.2469], ["H", 0.0, 0.3333, 0.2469], ["N", 0.3441, 0.665, 0.6712], ["O", 0.9105, 0.3462, 0.7843], ["La", 0.1067, 0.7779, 0.7506], ["La", 0.4662, 0.1833, 0.6464], ["O", 0.2311, 0.9491, 0.6611], ["La", 0.2008, 0.1396, 0.9336], ["O", 0.1935, 0.3321, 0.9639], ["O", 0.5494, 0.9231, 0.8151], ["N", 0.4768, 0.1548, 0.9026], ["N", 0.4382, 0.1535, 0.8393], ["O", 0.3192, 0.5186, 0.7293], ["Y", 0.7449, 0.7131, 0.7645], ["O", 0.9709, 0.5497, 0.7274], ["O", 0.8493, 0.1684, 0.6101], ["Y", 0.334, 0.8288, 0.6436], ["O", 0.2721, 0.3499, 0.8846], ["O", 0.6662, 0.8224, 0.6096], ["N", 0.6584, 0.338, 0.614], ["O", 0.9886, 0.2276, 0.725], ["O", 0.2368, 0.6187, 0.7918], ["Y", 0.4644, 0.6882, 0.8021], ["La", 0.5026, 0.5843, 0.9414], ["O", 0.3332, 0.6551, 0.9637], ["La", 0.0795, 0.0912, 0.7078], ["La", 0.68, 0.7566, 0.873], ["O", 0.4854, 0.6985, 0.904], ["N", 0.0641, 0.7924, 0.9086], ["O", 0.8687, 0.0541, 0.6687], ["La", 0.0715, 0.0096, 0.8005], ["O", 0.8712, 0.6776, 0.6638], ["La", 0.5965, 0.226, 0.9456], ["O", 0.8322, 0.9154, 0.7938], ["O", 0.3304, 0.6687, 0.6097], ["O", 0.4894, 0.9898, 0.9634], ["O", 0.8658, 0.6928, 0.6063], ["Y", 0.7984, 0.5058, 0.6951], ["Y", 0.7712, 0.1671, 0.6981], ["O", 0.6674, 0.2884, 0.7172], ["O", 0.3234, 0.8246, 0.8744], ["O", 0.5658, 0.5527, 0.793], ["Y", 0.3471, 0.5107, 0.6392], ["O", 0.6741, 0.5714, 0.9021], ["La", 0.9394, 0.5519, 0.8918], ["La", 0.4352, 0.3113, 0.7952], ["O", 0.0075, 0.0098, 0.6104], ["N", 0.2069, 0.3209, 0.6711], ["La", 0.0307, 0.2141, 0.8679], ["Y", 0.1406, 0.8834, 0.8637], ["La", 0.0227, 0.5767, 0.8162], ["Y", 0.295, 0.5853, 0.8752], ["Y", 0.7819, 0.4062, 0.7581], ["O", 0.8867, 0.6197, 0.7801], ["Y", 0.4394, 0.4226, 0.708], ["Y", 0.3893, 0.988, 0.8061], ["La", 0.2895, 0.8006, 0.9302], ["O", 0.9765, 0.8889, 0.741], ["Y", 0.0296, 0.849, 0.6375], ["N", 0.9665, 0.533, 0.9623], ["La", 0.136, 0.3893, 0.7662], ["N", 0.6807, 0.8003, 0.9616], ["O", 0.8935, 0.3746, 0.6767], ["N", 0.6622, 0.5006, 0.9775], ["O", 0.1628, 0.8424, 0.8178], ["O", 0.3249, 0.1655, 0.6098], ["O", 0.1753, 0.3599, 0.6082], ["N", 0.8189, 0.1874, 0.9599], ["O", 0.5014, 0.9933, 0.6112], ["O", 0.9941, 0.9967, 0.9626], ["La", 0.1269, 0.4769, 0.6952], ["O", 0.5033, 0.511, 0.6087], ["O", 0.5629, 0.0243, 0.6684], ["O", 0.1697, 0.8156, 0.609], ["O", 0.007, 0.1854, 0.9154], ["O", 0.6339, 0.0275, 0.7328], ["O", 0.0452, 0.0194, 0.8534], ["O", 0.0587, 0.4586, 0.8575], ["O", 0.1672, 0.8551, 0.9652], ["O", 0.4826, 0.6328, 0.8472], ["Y", 0.4569, 0.1026, 0.7357], ["O", 0.3225, 0.8636, 0.7275], ["La", 0.4742, 0.7853, 0.7172], ["Y", 0.6907, 0.9922, 0.6364], ["N", 0.1961, 0.2605, 0.7963], ["O", 0.5771, 0.2029, 0.7757], ["O", 0.9449, 0.6671, 0.8543], ["Y", 0.0405, 0.1964, 0.6383], ["La", 0.7259, 0.0419, 0.7782], ["La", 0.9225, 0.7347, 0.9483], ["O", 0.3262, 0.2037, 0.7209], ["O", 0.1488, 0.5539, 0.9117], ["O", 0.6625, 0.5446, 0.73], ["N", 0.381, 0.2043, 0.9644], ["La", 0.4727, 0.3293, 0.8739], ["O", 0.582, 0.7895, 0.7625], ["Y", 0.6946, 0.5412, 0.6326], ["O", 0.5618, 0.4259, 0.6698], ["Y", 0.0407, 0.3821, 0.9441], ["Y", 0.7974, 0.0115, 0.9346], ["Y", 0.5249, 0.0263, 0.8704], ["O", 0.7143, 0.9938, 0.8877], ["O", 0.2821, 0.0312, 0.7716]]}, "structure_after_r2scan": {"lattice_angstrom": [[9.228, 5.328, 0.0], [-9.228, 5.328, 0.0], [0.0, 0.0, 47.675]], "sites_fractional": [["Si", 0.9994, 0.4995, 0.5675], ["Si", 0.1682, 0.8312, 0.5752], ["Si", 0.0016, 0.0003, 0.5755], ["Si", 0.1709, 0.3379, 0.5743], ["Si", 0.3355, 0.6658, 0.5756], ["Si", 0.3317, 0.167, 0.576], ["Si", 0.5017, 0.499, 0.5745], ["Si", 0.6665, 0.8285, 0.5755], ["Si", 0.4998, 0.9977, 0.5763], ["Si", 0.6626, 0.3287, 0.5786], ["Si", 0.8401, 0.6721, 0.5731], ["Si", 0.8342, 0.1648, 0.5756], ["C", 0.1685, 0.6655, 0.5614], ["C", 0.3342, 0.9993, 0.5627], ["C", 0.1659, 0.1681, 0.562], ["C", 0.3361, 0.5017, 0.5614], ["C", 0.5005, 0.8322, 0.5622], ["C", 0.4997, 0.3315, 0.5621], ["C", 0.669, 0.6654, 0.5613], ["C", 0.8338, 0.9982, 0.5622], ["C", 0.6675, 0.1654, 0.5632], ["C", 0.8315, 0.4981, 0.562], ["C", 0.0059, 0.8372, 0.5611], ["C", 0.0001, 0.3323, 0.5616], ["Si", 0.1677, 0.6671, 0.5213], ["Si", 0.3337, 0.0004, 0.5227], ["Si", 0.1669, 0.1669, 0.5224], ["Si", 0.3345, 0.5003, 0.522], ["Si", 0.5004, 0.8332, 0.5226], ["Si", 0.4998, 0.3324, 0.5227], ["Si", 0.6668, 0.6667, 0.522], ["Si", 0.8328, 0.9992, 0.5225], ["Si", 0.6659, 0.1659, 0.523], ["Si", 0.8318, 0.4989, 0.5216], ["Si", 0.0015, 0.8352, 0.5219], ["Si", 0.9996, 0.3323, 0.5213], ["C", 0.1667, 0.5, 0.5089], ["C", 0.3333, 0.8333, 0.5089], ["C", 0.1667, 1.0, 0.5089], ["C", 0.3333, 0.3333, 0.5089], ["C", 0.5, 0.6667, 0.5089], ["C", 0.5, 0.1667, 0.5089], ["C", 0.6667, 0.5, 0.5089], ["C", 0.8333, 0.8333, 0.5089], ["C", 0.6667, 1.0, 0.5089], ["C", 0.8333, 0.3333, 0.5089], ["C", 0.0, 0.6667, 0.5089], ["C", 0.0, 0.1667, 0.5089], ["Si", 0.1667, 0.5, 0.4692], ["Si", 0.3333, 0.8333, 0.4692], ["Si", 0.1667, 1.0, 0.4692], ["Si", 0.3333, 0.3333, 0.4692], ["Si", 0.5, 0.6667, 0.4692], ["Si", 0.5, 0.1667, 0.4692], ["Si", 0.6667, 0.5, 0.4692], ["Si", 0.8333, 0.8333, 0.4692], ["Si", 0.6667, 1.0, 0.4692], ["Si", 0.8333, 0.3333, 0.4692], ["Si", 0.0, 0.6667, 0.4692], ["Si", 0.0, 0.1667, 0.4692], ["C", 0.1667, 0.6667, 0.456], ["C", 0.3333, 0.0, 0.456], ["C", 0.1667, 0.1667, 0.456], ["C", 0.3333, 0.5, 0.456], ["C", 0.5, 0.8333, 0.456], ["C", 0.5, 0.3333, 0.456], ["C", 0.6667, 0.6667, 0.456], ["C", 0.8333, 0.0, 0.456], ["C", 0.6667, 0.1667, 0.456], ["C", 0.8333, 0.5, 0.456], ["C", 0.0, 0.8333, 0.456], ["C", 0.0, 0.3333, 0.456], ["Si", 0.1667, 0.6667, 0.4164], ["Si", 0.3333, 0.0, 0.4164], ["Si", 0.1667, 0.1667, 0.4164], ["Si", 0.3333, 0.5, 0.4164], ["Si", 0.5, 0.8333, 0.4164], ["Si", 0.5, 0.3333, 0.4164], ["Si", 0.6667, 0.6667, 0.4164], ["Si", 0.8333, 0.0, 0.4164], ["Si", 0.6667, 0.1667, 0.4164], ["Si", 0.8333, 0.5, 0.4164], ["Si", 0.0, 0.8333, 0.4164], ["Si", 0.0, 0.3333, 0.4164], ["C", 1.0, 0.5, 0.4033], ["C", 0.1667, 0.8333, 0.4033], ["C", 0.0, 0.0, 0.4033], ["C", 0.1667, 0.3333, 0.4033], ["C", 0.3333, 0.6667, 0.4033], ["C", 0.3333, 0.1667, 0.4033], ["C", 0.5, 0.5, 0.4033], ["C", 0.6667, 0.8333, 0.4033], ["C", 0.5, 1.0, 0.4033], ["C", 0.6667, 0.3333, 0.4033], ["C", 0.8333, 0.6667, 0.4033], ["C", 0.8333, 0.1667, 0.4033], ["Si", 1.0, 0.5, 0.3636], ["Si", 0.1667, 0.8333, 0.3636], ["Si", 0.0, 0.0, 0.3636], ["Si", 0.1667, 0.3333, 0.3636], ["Si", 0.3333, 0.6667, 0.3636], ["Si", 0.3333, 0.1667, 0.3636], ["Si", 0.5, 0.5, 0.3636], ["Si", 0.6667, 0.8333, 0.3636], ["Si", 0.5, 1.0, 0.3636], ["Si", 0.6667, 0.3333, 0.3636], ["Si", 0.8333, 0.6667, 0.3636], ["Si", 0.8333, 0.1667, 0.3636], ["C", 0.1667, 0.6667, 0.3503], ["C", 0.3333, 0.0, 0.3503], ["C", 0.1667, 0.1667, 0.3503], ["C", 0.3333, 0.5, 0.3503], ["C", 0.5, 0.8333, 0.3503], ["C", 0.5, 0.3333, 0.3503], ["C", 0.6667, 0.6667, 0.3503], ["C", 0.8333, 0.0, 0.3503], ["C", 0.6667, 0.1667, 0.3503], ["C", 0.8333, 0.5, 0.3503], ["C", 0.0, 0.8333, 0.3503], ["C", 0.0, 0.3333, 0.3503], ["H", 0.1667, 0.6667, 0.3279], ["H", 0.3333, 0.0, 0.3279], ["H", 0.1667, 0.1667, 0.3279], ["H", 0.3333, 0.5, 0.3279], ["H", 0.5, 0.8333, 0.3279], ["H", 0.5, 0.3333, 0.3279], ["H", 0.6667, 0.6667, 0.3279], ["H", 0.8333, 0.0, 0.3279], ["H", 0.6667, 0.1667, 0.3279], ["H", 0.8333, 0.5, 0.3279], ["H", 0.0, 0.8333, 0.3279], ["H", 0.0, 0.3333, 0.3279], ["Si", 0.9939, 0.511, 0.9974], ["Si", 0.1664, 0.8366, 0.999], ["Si", 0.9933, 0.9981, 0.998], ["Si", 0.1734, 0.3312, 0.9989], ["Si", 0.3328, 0.6643, 0.9986], ["Si", 0.3408, 0.1707, 0.9987], ["Si", 0.5191, 0.498, 0.0045], ["Si", 0.6669, 0.8284, 0.9976], ["Si", 0.4946, 0.9948, 0.9977], ["Si", 0.6653, 0.3551, 0.0037], ["Si", 0.8071, 0.6428, 0.0047], ["Si", 0.8276, 0.1718, 0.9961], ["C", 0.1673, 0.6691, 0.0119], ["C", 0.3326, 0.0001, 0.0125], ["C", 0.1653, 0.1616, 0.0117], ["C", 0.3401, 0.499, 0.0115], ["C", 0.5002, 0.832, 0.0115], ["C", 0.4933, 0.3269, 0.0174], ["C", 0.6641, 0.6728, 0.0171], ["C", 0.8301, 0.0032, 0.0111], ["C", 0.6617, 0.1722, 0.0104], ["C", 0.837, 0.499, 0.0172], ["C", 0.9894, 0.8259, 0.0107], ["C", 0.0028, 0.3383, 0.0095], ["Si", 0.167, 0.6672, 0.0519], ["Si", 0.3336, 1.0, 0.0521], ["Si", 0.1661, 0.1653, 0.052], ["Si", 0.3353, 0.5, 0.0524], ["Si", 0.5001, 0.8333, 0.0517], ["Si", 0.4981, 0.3313, 0.055], ["Si", 0.6662, 0.6687, 0.0549], ["Si", 0.8326, 0.0009, 0.0515], ["Si", 0.6654, 0.168, 0.0518], ["Si", 0.8348, 0.4996, 0.0549], ["Si", 0.9974, 0.8314, 0.0521], ["Si", 0.0004, 0.3343, 0.0511], ["C", 0.1667, 0.5, 0.0659], ["C", 0.3333, 0.8333, 0.0659], ["C", 0.1667, 1.0, 0.0659], ["C", 0.3333, 0.3333, 0.0659], ["C", 0.5, 0.6667, 0.0659], ["C", 0.5, 0.1667, 0.0659], ["C", 0.6667, 0.5, 0.0659], ["C", 0.8333, 0.8333, 0.0659], ["C", 0.6667, 1.0, 0.0659], ["C", 0.8333, 0.3333, 0.0659], ["C", 0.0, 0.6667, 0.0659], ["C", 0.0, 0.1667, 0.0659], ["Si", 0.1667, 0.5, 0.1056], ["Si", 0.3333, 0.8333, 0.1056], ["Si", 0.1667, 1.0, 0.1056], ["Si", 0.3333, 0.3333, 0.1056], ["Si", 0.5, 0.6667, 0.1056], ["Si", 0.5, 0.1667, 0.1056], ["Si", 0.6667, 0.5, 0.1056], ["Si", 0.8333, 0.8333, 0.1056], ["Si", 0.6667, 1.0, 0.1056], ["Si", 0.8333, 0.3333, 0.1056], ["Si", 0.0, 0.6667, 0.1056], ["Si", 0.0, 0.1667, 0.1056], ["C", 0.1667, 0.6667, 0.1189], ["C", 0.3333, 0.0, 0.1189], ["C", 0.1667, 0.1667, 0.1189], ["C", 0.3333, 0.5, 0.1189], ["C", 0.5, 0.8333, 0.1189], ["C", 0.5, 0.3333, 0.1189], ["C", 0.6667, 0.6667, 0.1189], ["C", 0.8333, 0.0, 0.1189], ["C", 0.6667, 0.1667, 0.1189], ["C", 0.8333, 0.5, 0.1189], ["C", 0.0, 0.8333, 0.1189], ["C", 0.0, 0.3333, 0.1189], ["Si", 0.1667, 0.6667, 0.1584], ["Si", 0.3333, 0.0, 0.1584], ["Si", 0.1667, 0.1667, 0.1584], ["Si", 0.3333, 0.5, 0.1584], ["Si", 0.5, 0.8333, 0.1584], ["Si", 0.5, 0.3333, 0.1584], ["Si", 0.6667, 0.6667, 0.1584], ["Si", 0.8333, 0.0, 0.1584], ["Si", 0.6667, 0.1667, 0.1584], ["Si", 0.8333, 0.5, 0.1584], ["Si", 0.0, 0.8333, 0.1584], ["Si", 0.0, 0.3333, 0.1584], ["C", 1.0, 0.5, 0.1715], ["C", 0.1667, 0.8333, 0.1715], ["C", 0.0, 0.0, 0.1715], ["C", 0.1667, 0.3333, 0.1715], ["C", 0.3333, 0.6667, 0.1715], ["C", 0.3333, 0.1667, 0.1715], ["C", 0.5, 0.5, 0.1715], ["C", 0.6667, 0.8333, 0.1715], ["C", 0.5, 1.0, 0.1715], ["C", 0.6667, 0.3333, 0.1715], ["C", 0.8333, 0.6667, 0.1715], ["C", 0.8333, 0.1667, 0.1715], ["Si", 1.0, 0.5, 0.2113], ["Si", 0.1667, 0.8333, 0.2113], ["Si", 0.0, 0.0, 0.2113], ["Si", 0.1667, 0.3333, 0.2113], ["Si", 0.3333, 0.6667, 0.2113], ["Si", 0.3333, 0.1667, 0.2113], ["Si", 0.5, 0.5, 0.2113], ["Si", 0.6667, 0.8333, 0.2113], ["Si", 0.5, 1.0, 0.2113], ["Si", 0.6667, 0.3333, 0.2113], ["Si", 0.8333, 0.6667, 0.2113], ["Si", 0.8333, 0.1667, 0.2113], ["C", 0.1667, 0.6667, 0.2245], ["C", 0.3333, 0.0, 0.2245], ["C", 0.1667, 0.1667, 0.2245], ["C", 0.3333, 0.5, 0.2245], ["C", 0.5, 0.8333, 0.2245], ["C", 0.5, 0.3333, 0.2245], ["C", 0.6667, 0.6667, 0.2245], ["C", 0.8333, 0.0, 0.2245], ["C", 0.6667, 0.1667, 0.2245], ["C", 0.8333, 0.5, 0.2245], ["C", 0.0, 0.8333, 0.2245], ["C", 0.0, 0.3333, 0.2245], ["H", 0.1667, 0.6667, 0.2469], ["H", 0.3333, 0.0, 0.2469], ["H", 0.1667, 0.1667, 0.2469], ["H", 0.3333, 0.5, 0.2469], ["H", 0.5, 0.8333, 0.2469], ["H", 0.5, 0.3333, 0.2469], ["H", 0.6667, 0.6667, 0.2469], ["H", 0.8333, 0.0, 0.2469], ["H", 0.6667, 0.1667, 0.2469], ["H", 0.8333, 0.5, 0.2469], ["H", 0.0, 0.8333, 0.2469], ["H", 0.0, 0.3333, 0.2469], ["N", 0.33, 0.6476, 0.6712], ["O", 0.8831, 0.3153, 0.7846], ["La", 0.0814, 0.7492, 0.7503], ["La", 0.4614, 0.1732, 0.6453], ["O", 0.2264, 0.9404, 0.661], ["La", 0.1945, 0.1414, 0.9336], ["O", 0.1905, 0.3295, 0.9642], ["O", 0.5331, 0.9039, 0.8171], ["N", 0.5152, 0.1653, 0.8985], ["N", 0.4021, 0.109, 0.8394], ["O", 0.2948, 0.491, 0.7289], ["Y", 0.7205, 0.684, 0.7645], ["O", 0.9485, 0.5171, 0.7285], ["O", 0.8511, 0.1658, 0.6099], ["Y", 0.3305, 0.8196, 0.6438], ["O", 0.2609, 0.3174, 0.8854], ["O", 0.6638, 0.8204, 0.6095], ["N", 0.656, 0.3315, 0.6138], ["O", 0.9623, 0.2011, 0.7255], ["O", 0.2199, 0.5898, 0.7936], ["Y", 0.4489, 0.6647, 0.8036], ["La", 0.5034, 0.5784, 0.9421], ["O", 0.328, 0.6479, 0.9643], ["La", 0.0574, 0.0679, 0.7093], ["La", 0.6781, 0.7434, 0.8739], ["O", 0.4761, 0.6842, 0.9042], ["N", 0.0596, 0.7764, 0.9078], ["O", 0.8643, 0.0415, 0.6683], ["La", 0.0466, 0.9773, 0.801], ["O", 0.8666, 0.6608, 0.6647], ["La", 0.5955, 0.2223, 0.9443], ["O", 0.8092, 0.8873, 0.7936], ["O", 0.3282, 0.6634, 0.6097], ["O", 0.4879, 0.986, 0.963], ["O", 0.8597, 0.6845, 0.6067], ["Y", 0.7774, 0.4821, 0.6955], ["Y", 0.7553, 0.1447, 0.6981], ["O", 0.6466, 0.2611, 0.7172], ["O", 0.3162, 0.8053, 0.8749], ["O", 0.5368, 0.5208, 0.7921], ["Y", 0.3415, 0.5014, 0.6385], ["O", 0.7024, 0.5977, 0.9085], ["La", 0.9254, 0.5342, 0.8935], ["La", 0.4004, 0.2807, 0.787], ["O", 0.005, 0.9993, 0.6103], ["N", 0.2027, 0.3083, 0.6718], ["La", 0.0092, 0.1867, 0.8685], ["Y", 0.1299, 0.8604, 0.8628], ["La", 0.0034, 0.5483, 0.817], ["Y", 0.2843, 0.5619, 0.8757], ["Y", 0.7582, 0.3784, 0.7582], ["O", 0.8627, 0.5914, 0.7804], ["Y", 0.4126, 0.3963, 0.706], ["Y", 0.369, 0.9601, 0.8046], ["La", 0.2789, 0.7837, 0.9304], ["O", 0.9479, 0.8574, 0.7402], ["Y", 0.0226, 0.8367, 0.638], ["N", 0.9653, 0.5303, 0.9624], ["La", 0.1098, 0.3659, 0.766], ["N", 0.6762, 0.796, 0.9624], ["O", 0.8739, 0.3535, 0.6768], ["N", 0.6634, 0.5005, 0.9785], ["O", 0.1426, 0.8106, 0.8172], ["O", 0.3196, 0.1644, 0.6098], ["O", 0.1693, 0.3532, 0.6084], ["N", 0.8144, 0.1812, 0.9603], ["O", 0.4986, 0.9901, 0.6111], ["O", 0.9884, 0.9929, 0.9626], ["La", 0.1104, 0.4581, 0.6941], ["O", 0.5035, 0.508, 0.6088], ["O", 0.5521, 0.005, 0.6681], ["O", 0.166, 0.8103, 0.6092], ["O", 0.9959, 0.1755, 0.9162], ["O", 0.6146, 0.9995, 0.7319], ["O", 0.0245, 0.9899, 0.8532], ["O", 0.0483, 0.4317, 0.8573], ["O", 0.1647, 0.8517, 0.9648], ["O", 0.4738, 0.6073, 0.8482], ["Y", 0.4352, 0.0706, 0.734], ["O", 0.2994, 0.8317, 0.7273], ["La", 0.4547, 0.7569, 0.7171], ["Y", 0.6891, 0.9905, 0.6355], ["N", 0.1691, 0.2268, 0.7934], ["O", 0.551, 0.1621, 0.7748], ["O", 0.9264, 0.6385, 0.8548], ["Y", 0.0397, 0.1828, 0.6379], ["La", 0.7047, 0.0173, 0.7775], ["La", 0.9134, 0.7282, 0.947], ["O", 0.3102, 0.1864, 0.7235], ["O", 0.14, 0.537, 0.9116], ["O", 0.6389, 0.5154, 0.7304], ["N", 0.3801, 0.204, 0.9636], ["La", 0.4566, 0.2999, 0.868], ["O", 0.5583, 0.763, 0.7632], ["Y", 0.691, 0.5316, 0.6329], ["O", 0.5538, 0.4104, 0.6696], ["Y", 0.034, 0.3741, 0.945], ["Y", 0.7879, 0.0028, 0.9353], ["Y", 0.5197, 0.0008, 0.8678], ["O", 0.7208, 0.983, 0.8858], ["O", 0.2537, 0.9966, 0.7702]]}, "definitions": "The barrier for holes is the channel's valence edge less the insulator's, and that for electrons is the insulator's conduction edge less the channel's. By our own rule, the glass's valence edge passes over one filled level for every 20 anions, which in oxides usually puts it 0.2 to 0.7 eV under the highest, and with nitrogen can put it further. Its conduction edge passes over up to as many empty levels that are spread over fewer than ten atoms.", "run_times": ["r²SCAN and HSE06 on the channel's crystal (8 atoms): 8 s on 16 vCPUs (Intel Xeon).", "melt, quench and vibrations of the glass with PET-MAD, 6 runs (95 atoms): 1,228 to 1,261 s each on 4 vCPUs (AMD EPYC).", "r²SCAN relaxation of the glass in the DFT code, 6 runs (95 atoms): 163 to 711 s each on 16 vCPUs (AMD EPYC, Intel Xeon).", "levels of the glass in the DFT code, once with HSE06 and twice with dielectric-dependent PBE0, 6 runs (95 atoms): 277 to 1,342 s each on 16 vCPUs (AMD EPYC, Intel Xeon).", "melt and quench of the insulator on the channel with PET-MAD, 10 runs (269 atoms): 788 to 1,867 s each on 16 vCPUs (AMD EPYC, Intel Xeon).", "r²SCAN relaxation of the stack in the DFT code, 10 runs (365 atoms): 252 to 620 s each on 16 vCPUs (AMD EPYC, Intel Xeon)."]}